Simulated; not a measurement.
{"formula": "ZnSiF6", "space_group": "P-31c", "property": "vacancy", "of": {"defect": "Si vacancy", "charge": 0}, "method": {"name": "r²SCAN supercell, relaxed in a fixed cell", "program": "dft", "known_error": "In 25 pure metals the vacancy's energy was 0.3 eV from the measured one on average and up to 1.1 eV off, and five vacancies other than O's in compounds with a gap were 0.2 to 1.1 eV too low; no alloy or metallic compound was checked, and of magnetic compounds only two oxides, whose O vacancies were 0.3 and 0.9 eV too high."}, "notes": ["It is in a supercell of 112 atoms that repeats every 10.0 Å.", "In the compound the chemical potential of Si is at most its element's, and wherever it is lower, the vacancy costs less by as much.", "Only the neutral defect was calculated, though in a crystal with a gap a charged one may cost less.", "The remaining notes are on the crystal's structure and ground state.", "The gap of a halide in r²SCAN is typically 25 to 35% too narrow, by our tests."], "caution": "Some of these results are doubtful; see the notes after them.", "structure": {"cell": {"a": 4.743, "c": 8.795}, "sites": [["Zn", "2c", "1/3", "2/3", 0.25], ["Si", "2b", 0, 0, 0], ["F", "12i", 0.0194, 0.3008, 0.1113]], "relaxed_in": "r²SCAN", "starting_structure": "a calculated one from the Alexandria database"}, "values": {"formation_energy_with_its_atom_put_in_its_element_eV": 20.12, "the_same_with_no_atom_moved_eV": 21.11, "element_as": "Si (space group Fd-3m)", "change_of_net_moment_muB": 2.0}, "ground_state": {"method": "r²SCAN", "program": "dft", "energy_above_hull_meV_per_atom": 13, "magnetic_order": "none"}, "notes_on_the_results": {"notes": ["Those differ slightly, which adds to the error of any difference between the runs, and can by itself fail a check.", "Relaxing moves the nearest atoms: 6 F by between 0.19 Å inwards and 0.35 Å outwards. That counts only the distance from the site, and the whole move is up to 0.98 Å. The distances that shorten by 0.4 Å or more, to under 3.6 Å, are 1 F–F from 2.40 to 1.40 Å, 1 F–Zn from 3.37 to 2.96 Å, 1 F–Zn from 3.63 to 2.99 Å, 1 F–Zn from 4.15 to 3.58 Å, 1 F–F from 3.04 to 2.49 Å, 1 F–F from 3.89 to 3.04 Å and 1 more, which may include new bonds.", "The crystal's gap in r²SCAN is 6.76 eV, and the vacancy leaves 7.0 electrons in it, about 0.5 eV above the valence band, and 2.0 empty states in it, about 2.6 eV above the valence band, and 2.0 empty states in it, about 3.5 eV above the valence band. Further filled levels lie up to about 0.3 eV above the valence band.", "Many real oxides, nitrides and halides trap a hole on one or two anions beside a cation's vacancy, and a functional without exact exchange tends to spread it. So such a vacancy's empty levels may lie much deeper in the gap, and nothing here shows that it is a shallow acceptor.", "A learned potential (PET-OMat) gave DFT its first guess. It also pushed the atoms around this vacancy to look for other minima, and the lowest that it reached in that way led DFT to a higher form. Six further starting structures for DFT had a new bond or two between the vacancy's anions, or one anion moved into the empty site. One of the first kind gave the lowest form. Also relaxed: the same site from a starting structure with bonded anions, 0.06 eV higher (its largest move is F's 0.89 Å, its shortest new contact is F–F at 1.40 Å and its highest filled level lies about 0.7 eV above the valence band); the same site from a starting structure with bonded anions, 0.40 eV higher (its largest move is F's 1.95 Å, its shortest new contact is F–F at 1.40 Å and its highest filled level lies about 2.1 eV above the valence band); the same site from a starting structure with an anion in the empty site, 0.56 eV higher (its largest move is F's 1.64 Å and its highest filled level lies about 0.7 eV above the valence band); the same site from a pushed guess, 0.84 eV higher; the same site from its first guess, 0.91 eV higher.", "The remaining notes are on the crystal's structure and ground state.", "The crystal lies 13 meV per atom above another structure of this formula, one built by analogy with a form of ZnSnF₆, in space group R-3."]}, "run_times": {"this_property": ["The learned potential PET-OMat, relaxations of a supercell with a vacancy (111 atoms, 1 defect position): 2.9 min on 16 vCPUs (AMD EPYC).", "r²SCAN relaxation in a fixed cell, 13 runs (8 k-points): from 42 s (111 atoms, 11 steps) to 4.3 min (111 atoms, spin-polarised, 11 steps) on 16 vCPUs (AMD EPYC), summing to 21 min.", "r²SCAN single point, 27 runs: from 13 s (16 atoms, 189 k-points) to 4.6 min (111 atoms, 8 k-points, spin-polarised) on 16 vCPUs, summing to 30 min.", "r²SCAN single point (16 atoms, 56 k-points): 11 s on 4 vCPUs (Intel Xeon).", "r²SCAN single point, 2 runs (111 atoms, 8 k-points, spin-polarised): 3.8 to 4.0 min each on 16 vCPUs (AMD EPYC).", "Together these used 16 vCPU-hours.", "Its runs, timed or not, include those on the perfect crystal, but not any shared ones behind its element's energy."]}}